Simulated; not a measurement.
{"formula": "RbCd(CO3)F", "space_group": "P-6c2", "property": "Raman spectrum", "method": {"name": "harmonic modes at Γ, from force constants, Born charges and Raman tensors by perturbation theory in r²SCAN, with Placzek's formula for a powder's areas at 532 nm and 300 K, off resonance", "program": "The DFT code, with our own scripts for the modes, their symmetries and their areas", "known_error": "In our tests on 40 insulators, half of 110 measured Raman lines were met within 1.4%, and nine in ten within 7%; the line of largest area was the one that is measured strongest in 8 of 10 crystals (whose spectra we took from memory), and no efficiency was set against a measured one."}, "notes": ["Strongest means of largest area. Widths aren't calculated, and a narrow line may stand taller.", "Only a few kinds of bond are examined in naming a mode's motion, so it may also stretch others.", "Stability away from Γ wasn't calculated.", "The remaining notes are on the crystal's structure and ground state.", "The gap in r²SCAN is typically 20 to 30% too narrow, by our tests."], "structure": {"cell": {"a": 5.215, "c": 9.093}, "sites": [["Rb", "2a", 0, 0, 0], ["Cd", "2d", "1/3", "2/3", 0.25], ["C", "2f", "2/3", "1/3", 0.25], ["O", "6k", 0.3952, 0.1231, 0.25], ["F", "2c", "1/3", "2/3", 0]], "relaxed_in": "r²SCAN", "starting_structure": "a measured one from the Crystallography Open Database"}, "values": {"lines_allowed_by_symmetry": 15, "strongest_line_cm-1": 281, "strongest_line_percent_of_area": 44, "strongest_line_efficiency_1e-9_per_cm_per_sr": 65, "total_efficiency_1e-9_per_cm_per_sr": 150, "lines": [{"frequency_cm-1": 65, "symmetry": "E′", "area_percent_of_strongest": "<1", "kinetic_energy_and_motion": "Cd 71%, O 23%"}, {"frequency_cm-1": 68, "symmetry": "E″", "area_percent_of_strongest": "<1", "kinetic_energy_and_motion": "Rb 89%"}, {"frequency_cm-1": 96, "symmetry": "E′", "area_percent_of_strongest": 1, "kinetic_energy_and_motion": "Rb 68%, Cd 25%"}, {"frequency_cm-1": 113, "symmetry": "E″", "area_percent_of_strongest": 31, "kinetic_energy_and_motion": "F 70%, O 23%"}, {"frequency_cm-1": 137, "symmetry": "E′", "area_percent_of_strongest": 11, "kinetic_energy_and_motion": "F 92%"}, {"frequency_cm-1": 177, "symmetry": "E″", "area_percent_of_strongest": 19, "kinetic_energy_and_motion": "O 95%; turns CO₃ groups"}, {"frequency_cm-1": 191, "symmetry": "E″", "area_percent_of_strongest": 33, "kinetic_energy_and_motion": "O 76%, F 24%; turns CO₃ groups"}, {"frequency_cm-1": 224, "symmetry": "E′", "area_percent_of_strongest": "<1", "kinetic_energy_and_motion": "O 57%, Cd 29%; shifts CO₃ groups"}, {"frequency_cm-1": 225, "symmetry": "E′", "area_percent_of_strongest": "<1", "kinetic_energy_and_motion": "O 57%, Cd 28%; shifts CO₃ groups"}, {"frequency_cm-1": 281, "symmetry": "A1′", "area_percent_of_strongest": 100, "kinetic_energy_and_motion": "O 100%; turns CO₃ groups"}, {"frequency_cm-1": 728, "symmetry": "E′", "area_percent_of_strongest": 2, "kinetic_energy_and_motion": "O 93%; bends CO₃ groups"}, {"frequency_cm-1": 728, "symmetry": "E′", "area_percent_of_strongest": "<1", "kinetic_energy_and_motion": "O 93%; bends CO₃ groups"}, {"frequency_cm-1": 1087, "symmetry": "A1′", "area_percent_of_strongest": 25, "kinetic_energy_and_motion": "O 100%; stretches C–O symmetrically"}, {"frequency_cm-1": 1433, "symmetry": "E′", "area_percent_of_strongest": 4, "kinetic_energy_and_motion": "C 73%, O 27%; stretches C–O antisymmetrically"}, {"frequency_cm-1": 1436, "symmetry": "E′", "area_percent_of_strongest": "<1", "kinetic_energy_and_motion": "C 73%, O 27%; stretches C–O antisymmetrically"}], "optical_modes_by_where_symmetry_allows_them": {"Raman": "2A1′ + 4E″", "infrared": "4A2″", "Raman and infrared": "9E′", "neither Raman nor infrared": "3A1″ + 4A2′"}, "mean_electronic_permittivity": 2.56}, "ground_state": {"method": "r²SCAN", "program": "dft", "energy_above_hull_meV_per_atom": 0, "magnetic_order": "none"}, "notes_on_the_results": {"notes": ["In the vibration at 281 cm⁻¹, with the largest move of an atom taken as 0.1 Å, the first-order changes of length include +0.09 Å for Cd–O (2.24 Å long) and −0.03 Å for Rb–O (2.92 Å long).", "Polar modes are given at their transverse frequencies, with only the Raman area that is scattered within about 15 cm⁻¹ of those. Their longitudinal and oblique waves scatter at other frequencies, up to 1522 cm⁻¹, and are left out of the lines, the total and the shares."]}, "run_times": {"this_property": ["r²SCAN DFPT Γ-point phonons, permittivity and Born charges with their ground state (14 atoms, 75 k-points, further k-points of its own for the field's response): 35 s on 16 vCPUs (AMD EPYC).", "r²SCAN DFPT Raman tensors and χ⁽²⁾ with their ground state (14 atoms, 18 k-points, 75-point k-mesh for the density and further k-points of its own for the field's response): 30 s on 16 vCPUs (AMD EPYC).", "Together these used 17 vCPU-minutes."]}}